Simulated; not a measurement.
{"formula": "Sr2CmNbO6", "space_group": "P2_1/c", "property": "electric field gradients and quadrupole couplings", "method": {"name": "r²SCAN", "program": "dft", "known_error": "In our tests on 74 crystals, none a known magnet or with a U, 83 quadrupole couplings lay typically 10% from the measured ones, but small ones can be far off, and in four salts with nearly degenerate d orbitals Fe's Mössbauer splittings were mostly 1.6 to 3 times too large."}, "notes": ["The gradients are for atoms at rest. Vzz is the tensor's principal value of largest size. A coupling is the size of eQVzz/h, for the isotope's tabulated quadrupole moment Q (Stone, IAEA, INDC(NDS)-0833, 2021). A site's number counts its element's sites in the structure's order.", "Spin–orbit coupling is left out, which can move the gradients at and beside Cm. In our tests it moved some heavy elements' by next to nothing, and Bi's in Bi₂Se₃ by over half.", "The gradients are those of the magnetic state, whose order, uneven filling of the orbitals or slight distortion can give a site a gradient or an asymmetry that the structure's symmetry forbids. Where it makes a site's atoms differ, the largest is given. An NQR line leaves out the hyperfine field of that order, which would split it.", "The remaining notes are on the crystal's structure and ground state.", "Nearly all the compounds of Cm from which the hull is built are copies of like elements' compounds, so a missing competing phase is likelier than usual.", "The gap in r²SCAN is typically 20 to 30% too narrow, by our tests.", "With spin–orbit coupling a gap in r²SCAN is usually too narrow, so it needn't be nearer the real one than the gap without.", "r²SCAN can choose the wrong magnetic order, or give one to a crystal that really has none."], "caution": "Some of these results are doubtful; see the notes after them.", "structure": {"cell": {"a": 5.855, "b": 5.987, "c": 10.168, "beta": 124.87}, "sites": [["Sr", "4e", 0.2602, 0.0438, 0.7491], ["Cm", "2a", 0, 0, 0], ["Nb", "2d", 0.5, 0, 0.5], ["O", "4e", 0.1778, 0.0327, 0.2704], ["O", "4e", 0.272, 0.6884, 0.0462], ["O", "4e", 0.3683, 0.2258, 0.0527]], "relaxed_in": "r²SCAN", "starting_structure": "a guess, made by putting other elements into another crystal's structure, with its cell estimated from like compounds, by learned potentials and a fit to DFT's volumes"}, "values": {"sites": {"Sr": {"Vzz_1e21_V_per_m2": -5.02, "asymmetry": 0.12, "isotope": "87Sr", "quadrupole_coupling_size_MHz": 37.0, "highest_NQR_line_MHz": 6.16}, "Cm": {"Vzz_1e21_V_per_m2": null}, "Nb": {"Vzz_1e21_V_per_m2": 1.73, "asymmetry": 0.74, "Vzz_axis": "at 65° to its shortest bond (to O)", "isotope": "93Nb", "quadrupole_coupling_size_MHz": 13.4, "highest_NQR_line_MHz": 2.13}, "O1": {"Vzz_1e21_V_per_m2": -0.48, "asymmetry": 0.49, "isotope": "17O", "quadrupole_coupling_size_MHz": 0.296, "highest_NQR_line_MHz": 0.085}, "O2": {"Vzz_1e21_V_per_m2": 1.11, "asymmetry": 0.36, "isotope": "17O", "quadrupole_coupling_size_MHz": 0.686, "highest_NQR_line_MHz": 0.201}, "O3": {"Vzz_1e21_V_per_m2": 1.01, "asymmetry": 0.93, "isotope": "17O", "quadrupole_coupling_size_MHz": 0.625, "highest_NQR_line_MHz": 0.167}}}, "ground_state": {"method": "r²SCAN", "program": "dft", "energy_above_hull_meV_per_atom": 0, "magnetic_order": "antiferromagnetic"}, "notes_on_the_results": {"notes": ["In 10²¹ V/m², Vzz comes out as +9.33 (asymmetry 0.35) at Cm. That isn't given as a value, since the f shell may be partly filled, and this calculation can't be relied on for which of its orbitals are filled.", "By Löwdin's projections, Nb's d orbitals hold 3.04 electrons, and dxy + dx²−y² − (dxz + dyz)/2 − dz² is +0.01, with z along the axis of Vzz. These counts move charge from anions to cations, so they compare only between sites with like neighbours, and to about 0.03 electron. A positive imbalance makes Vzz more positive, but uneven p orbitals, which aren't counted, often outweigh it.", "Where the asymmetry is near 1, Vzz's sign and axis say little.", "The remaining notes are on the crystal's structure and ground state.", "The ground state's band edges weren't searched for again with spin–orbit coupling, so its gap with that may be too wide."]}, "run_times": {"this_property": ["r²SCAN single point with electric field gradients (40 atoms, 80 k-points, spin-polarised): 2.0 min on 16 vCPUs (Intel Xeon).", "r²SCAN single point (40 atoms, 80 k-points, spin-polarised): 3.8 min on 16 vCPUs (Intel Xeon).", "Together these used 92 vCPU-minutes."]}}